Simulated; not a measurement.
{"formula": "NaReO2F4", "space_group": "P-42_1m", "property": "electric field gradients and quadrupole couplings", "method": {"name": "r²SCAN+rVV10", "program": "dft", "known_error": "In our tests on 74 crystals, 83 quadrupole couplings of various elements lay typically 10% from the measured ones, and within 25% four times in five, though small ones can be far off."}, "notes": ["The gradients are for atoms at rest. Vzz is the tensor's principal value of largest size. A coupling is the size of eQVzz/h, for the isotope's tabulated quadrupole moment Q (Stone, IAEA, INDC(NDS)-0833, 2021). A site's number counts its element's sites in the structure's order. The gradients are calculated with harder PAW data than usual, which can change the gradients at elements other than Re by about a tenth.", "Spin–orbit coupling is left out, which can move the gradients at and beside Re. In our tests it moved some heavy elements' by next to nothing, and Bi's in Bi₂Se₃ by over half.", "The remaining notes are on the crystal's structure and ground state.", "The gap of a halide in r²SCAN+rVV10 is typically 25 to 35% too narrow, by our tests.", "With spin–orbit coupling a gap in r²SCAN+rVV10 is usually too narrow, so it needn't be nearer the real one than the gap without."], "caution": "Some of these results are doubtful; see the notes after them.", "structure": {"cell": {"a": 4.929, "c": 9.079}, "sites": [["Na", "2c", 0, 0.5, 0.0908], ["Re", "2c", 0, 0.5, 0.706], ["O", "4e", 0.1894, 0.6894, 0.5911], ["F", "4e", 0.178, 0.678, 0.8816], ["F", "4e", 0.2354, 0.7354, 0.2587]], "relaxed_in": "r²SCAN+rVV10", "starting_structure": "a calculated one, made by putting other elements into a structure from the Materials Project or the Crystallography Open Database and relaxing it with the learned potential PET-OMat"}, "values": {"sites": {"Na": {"Vzz_1e21_V_per_m2": 0.48, "asymmetry": 0.11, "isotope": "23Na", "quadrupole_coupling_size_MHz": 1.22, "highest_NQR_line_MHz": 0.609}, "Re": {"Vzz_1e21_V_per_m2": 22.9, "asymmetry": 0.89, "Vzz_axis": "at right angles to c (towards a neighbouring F)", "isotope": "187Re", "quadrupole_coupling_size_MHz": 1073, "highest_NQR_line_MHz": 289}, "O": {"Vzz_1e21_V_per_m2": 7.97, "asymmetry": 0.22, "isotope": "17O", "quadrupole_coupling_size_MHz": 4.93, "highest_NQR_line_MHz": 1.47}, "F1": {"Vzz_1e21_V_per_m2": 8.43, "asymmetry": 0.16}, "F2": {"Vzz_1e21_V_per_m2": 12.6, "asymmetry": 0.09}}}, "ground_state": {"method": "r²SCAN+rVV10", "program": "dft", "energy_above_hull_meV_per_atom": 0, "magnetic_order": "none"}, "notes_on_the_results": {"notes": ["By Löwdin's projections, Re's d orbitals hold 4.36 electrons, and dxy + dx²−y² − (dxz + dyz)/2 − dz² is +0.18, with z along the axis of Vzz. These counts move charge from anions to cations, so they compare only between sites with like neighbours, and to about 0.03 electron. A positive imbalance makes Vzz more positive, but uneven p orbitals, which aren't counted, often outweigh it.", "Where the asymmetry is near 1, Vzz's sign and axis say little."]}, "run_times": {"this_property": ["r²SCAN+rVV10 single point with electric field gradients (16 atoms, 192 k-points, 800 eV cutoff): 91 s on 4 vCPUs (Intel Xeon).", "r²SCAN+rVV10 single point (16 atoms, 192 k-points): 43 s on 4 vCPUs (Intel Xeon).", "Together these used 8.9 vCPU-minutes."]}}